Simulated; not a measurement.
{"formula": "Zr6Co5Cu", "space_group": "Immm", "property": "plasma frequency and Fermi velocity", "method": {"name": "r²SCAN", "program": "The DFT code and BoltzTraP2 26.3.1", "known_error": "In our tests on 28 metals, its plasma frequencies missed the measured ones by 13% in the median and were mostly too high, most of all in the magnets Fe and FeSn, at 1.7 and 2.6 times the measured."}, "notes": ["BoltzTraP2 interpolated the bands from 9786 irreducible k-points. The sums over the Fermi surface are at 300 K, without spin–orbit coupling. The plasma frequency is Drude's, unscreened. All electrons are taken to have one mean free path λ, which isn't calculated. Correlations that make electrons heavier are left out.", "These are the figures of the magnetic order that is given, and can change much with that order.", "The remaining notes are on the crystal's structure and ground state.", "r²SCAN puts the magnetic metals Cr, Fe and Co too low in energy beside many of their compounds, so one that has been made can seem unstable, most of all where that element is among its competing phases.", "r²SCAN can give a metal moments that are too large, or that the real one lacks, and can choose the wrong order."], "structure": {"cell": {"a": 4.554, "b": 6.435, "c": 13.659}, "sites": [["Zr", "4g", 0, 0.2477, 0], ["Zr", "8l", 0, 0.2509, 0.3324], ["Co", "2b", 0, 0.5, 0.5], ["Co", "4i", 0, 0, 0.1665], ["Co", "4j", 0.5, 0, 0.3337], ["Cu", "2c", 0.5, 0.5, 0]], "relaxed_in": "r²SCAN", "starting_structure": "a guess, made by putting other elements into a known structure and scaling its cell"}, "values": {"plasma_frequency_eV": 4.16, "rms_fermi_velocity_1e5_m_per_s": 4.55, "resistivity_times_mean_free_path_1e-16_ohm_m2": 13.9, "lowest_plasma_frequency_eV": 4.07, "highest_plasma_frequency_eV": 4.21, "resistivity_times_mean_free_path_along_best_axis_1e-16_ohm_m2": 13.4, "resistivity_times_mean_free_path_along_worst_axis_1e-16_ohm_m2": 14.8, "spin_polarisation_of_current_percent": 59}, "ground_state": {"method": "r²SCAN", "program": "dft", "energy_above_hull_meV_per_atom": 18, "magnetic_order": "ferromagnetic"}, "notes_on_the_results": {"notes": ["The plasma frequency is 4.21 eV along b, 4.20 along a and 4.07 along c, with a root mean square of 4.16.", "The resistivity times λ is 13.4 × 10⁻¹⁶ Ω m² along a, 13.6 along b and 14.8 along c, with a harmonic mean of 13.9.", "The mean plasma frequency is 3.71 eV for the majority spin and 1.88 eV for the minority spin, which add in squares. In these sums the two spins have 0.40 and 0.14 states per eV and atom, with root-mean-square velocities of 4.70 and 4.08 × 10⁵ m/s. With one relaxation time, the current's spin polarisation is 59%, in favour of the majority spin."]}, "run_times": {"this_property": ["r²SCAN single point with band energies, 43 runs (12 atoms, 576 k-points, spin-polarised): from 26 s (bands at 77 k-points) to 95 s (bands at 393 k-points) on 16 vCPUs, summing to 36 min.", "BoltzTraP2, band interpolation and Boltzmann transport, 4 runs (12 atoms, 18 bands): from 6 s (77 irreducible k-points) to 18 s (1,178 irreducible k-points) on 4 vCPUs (AMD EPYC), summing to 37 s.", "BoltzTraP2, band interpolation and Boltzmann transport, 2 runs (12 atoms, 19 bands): 55 s (3,306 irreducible k-points) and 5.2 min (9,786 irreducible k-points) on 32 vCPUs.", "Together these used 13 vCPU-hours."]}}